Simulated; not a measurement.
{"formula": "Ag2Ni3Cl8", "space_group": "C2/m", "property": "relaxed structure and formation energy", "method": {"name": "r²SCAN+U (U = 2.4 eV on Ni)", "program": "dft", "known_error": "On oxides and halides with a U in our tests, it missed measured formation enthalpies by 0.03 eV per atom and volumes by 1% on average. Its competing phases and elements may have used any of our builds. Put on one zero, their energies agreed within 0.13 meV per atom in nine of ten, but about one magnetic run in fifty ended in another state."}, "notes": ["A learned potential took the relaxation's first steps, and DFT finished it. No distortion of lower symmetry was looked for, except any that an order of spins or orbitals brings, so the crystal may be unstable against one.", "The hull is built from a list of measured and predicted phases of these elements, in the same method. Most of those were relaxed by a learned potential and then loosely by DFT, which in a few left the potential's cell as it was.", "The energies of the metals with a U, and of O₂, F₂ and Cl₂, each have a shift that is fitted to measured formation enthalpies.", "A label such as Ni1 counts that element's sites, in the structure's order.", "The formation energy is relative to fcc Ag, Ni's fitted energy and Cl₂'s fitted energy.", "Our list of phases has no other structure of this formula, so none was compared.", "Its gap is called direct or indirect in the zone of the magnetic cell, which is twice as large as the crystal's primitive cell and folds its bands.", "In our tests on five chlorides and bromides, the gap in r²SCAN with a U was up to 1.5 eV too narrow.", "r²SCAN+U can choose the wrong magnetic order, or give one to a crystal that really has none."], "values": {"formation_energy_eV_per_atom": -0.89, "energy_above_hull_meV_per_atom": 26, "band_gap_eV": 2.36, "gap_is_direct": false, "least_direct_gap_eV": 2.39, "density_g_per_cm3": 4.04, "volume_Å3_per_atom": 21.37, "magnetic_order": "antiferromagnetic", "kind_of_order_is_decided_in_this_method": true, "net_moment_μB_per_formula_unit": 0.0, "dimensions_of_bonding": 3, "is_polar": false, "nearest_neighbours_Å": {"Ni–Cl": 2.39, "Ag–Cl": 2.57}, "neighbours": {"Ag": "6 Cl (5 at 2.57 to 2.76 and 1 at 3.25 Å) [AgCl₆ trigonal prism]", "Ni1": "6 Cl (4 at 2.41 and 2 at 2.43 Å) [NiCl₆ octahedron, angles 86 to 94°]", "Ni2": "6 Cl (2 at 2.39, 2 at 2.43 and 2 at 2.45 Å) [NiCl₆ octahedron, angles 85 to 95°]", "Cl1": "3 Ni (1 at 2.43 and 2 at 2.45 Å) and 1 Ag at 3.25 Å", "Cl2": "2 Ni at 2.39 Å and 1 Ag at 2.57 Å", "Cl3": "2 Ni at 2.41 and 2.43 Å (95° apart) and 2 Ag at 2.70 and 2.76 Å"}, "shortest_distances_of_other_pairs_Å": {"Ni–Ni": 3.53, "Ag–Ni": 3.78}, "lowest_mixture_of_other_formulas": [{"formula": "NiCl2", "space_group": "R-3m", "share_of_atoms": 0.692, "formation_energy_eV_per_atom": -1.044, "structure_is_from": "the Materials Project"}, {"formula": "AgCl", "space_group": "Fm-3m", "share_of_atoms": 0.308, "formation_energy_eV_per_atom": -0.63, "structure_is_from": "the Materials Project"}], "energy_above_that_mixture_meV_per_atom": 26}, "structure": {"cell": {"a": 12.982, "b": 7.106, "c": 6.178, "beta": 102.82}, "sites": [["Ag", "4i", 0.2691, 0, 0.8589], ["Ni", "2a", 0, 0, 0], ["Ni", "4h", 0, 0.2516, 0.5], ["Cl", "4i", 0.1036, 0, 0.3789], ["Cl", "4i", 0.3914, 0, 0.5839], ["Cl", "8j", 0.1073, 0.2352, 0.8753]], "relaxed_in": "r²SCAN+U (U = 2.4 eV on Ni)", "before_relaxation": {"source": "a calculated one from the Alexandria database", "space_group": "C2/m", "cell": {"a": 12.965, "b": 7.138, "c": 6.201, "beta": 102.61}, "sites": [["Ag", "4i", 0.2739, 0, 0.8648], ["Ni", "2a", 0, 0, 0], ["Ni", "4h", 0, 0.2499, 0.5], ["Cl", "4i", 0.1007, 0, 0.3764], ["Cl", "4i", 0.3927, 0, 0.5814], ["Cl", "8j", 0.1072, 0.232, 0.872]]}}, "notes_on_the_results": {"notes": ["Through its 6 Cl, Ag shares edges with 2 Ag and 3 Ni, and corners with 7 Ni. Through its 6 Cl, Ni1 shares edges with 2 Ag and 4 Ni, and corners with 6 Ag. Through its 6 Cl, Ni2 shares edges with 2 Ag and 4 Ni, and corners with 4 Ag.", "Occupations of the d shells' natural orbitals, out of 1 for each spin, with U = 2.4 eV on Ni: Ni1, majority 1.00 × 5 and minority 1.00 × 3, 0.18, 0.17; Ni2, majority 1.00 × 5 and minority 1.00 × 3, 0.17 × 2."]}, "run_times": {"relaxation_and_ground_state": ["The learned potential PET-OMat, first guess at the structure, which DFT may not use (13 atoms): 9 s on 4 vCPUs (AMD EPYC).", "r²SCAN+U single point, 14 runs: from 11 s (13 atoms, 24 k-points, light settings) to 54 s (26 atoms, 15 k-points, spin-polarised, light settings) on 4 vCPUs (Intel Xeon), summing to 5.3 min.", "r²SCAN+U single point, 9 runs (spin-polarised): from 14 s (26 atoms, 18 k-points, light settings) to 42 s (26 atoms, 72 k-points) on 16 vCPUs (Intel Xeon), summing to 3.1 min.", "r²SCAN+U relaxation (13 atoms, 48 k-points, spin-polarised, 6 steps): 14 s on 16 vCPUs (Intel Xeon).", "r²SCAN+U single point with band energies, 2 runs (26 atoms, 72 k-points, spin-polarised): 62 s (bands at 39 k-points) and 1.7 min (bands at 54 k-points) on 16 vCPUs (Intel Xeon).", "Together these used 2.0 vCPU-hours."]}}